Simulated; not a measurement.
{"formula": "Sr2RhPd3As4", "space_group": "P-4m2", "property": "relaxed structure and formation energy", "method": {"name": "r²SCAN", "program": "dft", "known_error": "On compounds other than oxides and halides in our tests, it missed measured formation enthalpies by 0.06 eV per atom and volumes by 1.6% on average. Its competing phases and elements may have used any of our builds. Put on one zero, their energies agreed within 0.13 meV per atom in nine of ten, but about one magnetic run in fifty ended in another state."}, "notes": ["A learned potential took the relaxation's first steps, and DFT finished it. No distortion of lower symmetry was looked for, except any that an order of spins or orbitals brings, so the crystal may be unstable against one.", "The hull is built from a list of measured and predicted phases of these elements, in the same method. Most of those were relaxed by a learned potential and then loosely by DFT, which in a few left the potential's cell as it was.", "In our tests the cohesive energies of 22 transition metals missed by 0.4 eV per atom on average, and a compound carries its elements' errors in proportion.", "The states at the Fermi level are averaged over about 0.1 eV.", "A label such as Pd1 counts that element's sites, in the structure's order.", "Our list of phases has no other structure of this formula, so none was compared."], "structure": {"cell": {"a": 4.432, "c": 10.047}, "sites": [["Sr", "2g", 0, 0.5, 0.2537], ["Rh", "1a", 0, 0, 0], ["Pd", "1b", 0.5, 0.5, 0], ["Pd", "2g", 0, 0.5, 0.6241], ["As", "1c", 0.5, 0.5, 0.5], ["As", "1d", 0, 0, 0.5], ["As", "2g", 0, 0.5, 0.8763]], "relaxed_in": "r²SCAN", "before_relaxation": {"source": "a calculated one from the Alexandria database", "space_group": "P-4m2", "cell": {"a": 4.442, "c": 10.21}, "sites": [["Sr", "2g", 0, 0.5, 0.2514], ["Rh", "1a", 0, 0, 0], ["Pd", "1b", 0.5, 0.5, 0], ["Pd", "2g", 0, 0.5, 0.6274], ["As", "1c", 0.5, 0.5, 0.5], ["As", "1d", 0, 0, 0.5], ["As", "2g", 0, 0.5, 0.8754]]}}, "values": {"formation_energy_eV_per_atom": -0.815, "energy_above_hull_meV_per_atom": 55, "cohesive_energy_eV_per_atom": 4.1, "band_gap_eV": 0.0, "states_at_fermi_level_per_eV_per_atom": 0.59, "unenhanced_sommerfeld_coefficient_mJ_per_K2_per_mol_of_atoms": 1.39, "density_g_per_cm3": 7.55, "volume_Å3_per_atom": 19.73, "magnetic_order": "none", "dimensions_of_bonding": 3, "is_polar": false, "nearest_neighbours_Å": {"Pd–As": 2.53, "Rh–As": 2.54, "Sr–As": 3.32}, "neighbours": {"Sr": "8 As (4 at 3.32 and 4 at 3.40 Å), 6 Pd (4 at 3.37 and 2 at 3.38 Å) and 2 Rh at 3.38 Å [1 more As at 3.79 Å]", "Rh": "4 As at 2.54 Å and 4 Pd at 3.13 Å [RhAs₄ tetrahedron, angles 104 to 121°]", "Pd1": "4 As at 2.54 Å and 4 Rh at 3.13 Å [PdAs₄ tetrahedron, angles 104 to 121°]", "Pd2": "5 As (1 at 2.53 and 4 at 2.54 Å) [distorted PdAs₅ square pyramid]", "As1 and As2": "4 Pd at 2.54 Å and 4 Sr at 3.32 Å", "As3": "3 Pd (1 at 2.53 and 2 at 2.54 Å), 2 Rh at 2.54 Å and 4 Sr at 3.40 Å"}, "lowest_mixture_of_other_formulas": [{"formula": "Sr2Pd3As3", "space_group": "Immm", "share_of_atoms": 0.554, "formation_energy_eV_per_atom": -0.951, "structure_is_by_analogy": true}, {"formula": "Sr2Pd4As3", "space_group": "I-4m2", "share_of_atoms": 0.208, "formation_energy_eV_per_atom": -0.89, "structure_is_from": "our own calculations"}, {"formula": "SrRh4As3", "space_group": "P4/mmm", "share_of_atoms": 0.123, "formation_energy_eV_per_atom": -0.758, "structure_is_from": "Alexandria"}, {"formula": "RhAs2", "space_group": "P2_1/c", "share_of_atoms": 0.115, "formation_energy_eV_per_atom": -0.568, "structure_is_from": "the Materials Project"}], "energy_above_that_mixture_meV_per_atom": 55}, "notes_on_the_results": {"notes": ["Through its 8 As, Sr shares faces with 4 Sr and 5 Pd, edges with 4 Sr, 2 Rh and 2 Pd, and corners with 4 Sr, 4 Rh and 8 Pd. Through its 4 As, Rh shares edges with 4 Sr and 4 Pd, and corners with 8 Sr, 4 Rh (Rh–As–Rh 121°) and 4 Pd. Through its 4 As, Pd1 shares edges with 4 Sr and 4 Rh, and corners with 8 Sr and 8 Pd (Pd–As–Pd 119 to 121°). Through its 5 As, Pd2 shares faces with 5 Sr, edges with 4 Pd, and corners with 4 Sr, 2 Rh and 6 Pd (Pd–As–Pd 119 to 121°).", "The formation energy is relative to fcc Sr (ferromagnetic in r²SCAN, unlike the real metal; the moments lower that metal by about 8 meV per Sr atom), fcc Rh, fcc Pd (ferromagnetic in r²SCAN, unlike the real metal; the moments lower that metal by about 10 meV per Pd atom) and black As (not its usual form).", "No lower state came from starting with parallel or opposed spins."]}, "run_times": {"relaxation_and_ground_state": ["The learned potential PET-MAD, first guess at the structure, which DFT may not use (10 atoms): 16 s on 4 vCPUs (AMD EPYC).", "r²SCAN single point, 9 runs (10 atoms): from 10 s (192 k-points, light settings) to 31 s (432 k-points) on 4 vCPUs (AMD EPYC), summing to 3.0 min.", "r²SCAN single point, 3 runs (20 atoms, spin-polarised, light settings): from 21 s (100 k-points) to 31 s (128 k-points) on 16 vCPUs (AMD EPYC), summing to 74 s.", "r²SCAN relaxation (10 atoms, 196 k-points, 6 steps): 38 s on 4 vCPUs (AMD EPYC).", "r²SCAN single point with band energies (10 atoms, 256 k-points, bands at 115 k-points): 12 s on 16 vCPUs (AMD EPYC).", "Together these used 38 vCPU-minutes."]}}